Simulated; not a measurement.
{"formula": "YMgInS4", "space_group": "Imma", "property": "point defect", "of": {"defect": "In on Mg's site"}, "method": {"name": "HSE06 supercell at one k-point, with the atoms held where r²SCAN left them after a search in PBEsol, and corrected for its size", "program": "VASP 6.6.1, with our DFT code for the band gap and the permittivities, and pydefect 0.10.1 for the correction"}, "notes": ["Charges from +1 to −1 were calculated, in a supercell of 56 atoms whose images lie 11.0 Å apart. There, at one mean-value k-point, away from Γ, VASP relaxed ten defect structures with PBEsol, and then, with r²SCAN, the best at each charge that the defect held. A relaxation stops, often at its first step in the second functional, once it is predicted to gain under 4 meV more in the first or 8 meV in the second, and that gain is counted. One that runs out of steps may have up to 50 meV left. The size correction (after Kumagai and Oba) uses a static permittivity of 12.4 to 12.7 by axis.", "Only the nearest neighbours are listed, so longer bonds may be left out.", "A shallow level's depth isn't the hybrid's own, since the model takes its mass and permittivity from the study in r²SCAN.", "The remaining notes are on the crystal's structure and ground state.", "The gap in r²SCAN is typically 20 to 30% too narrow, by our tests."], "caution": "Some of these results are doubtful; see the notes after them.", "structure": {"cell": {"a": 7.718, "b": 7.772, "c": 10.917}, "sites": [["Y", "4a", 0, 0, 0], ["Mg", "4c", 0.25, 0.25, 0.25], ["In", "4e", 0, 0.25, 0.6317], ["S", "8h", 0, 0.0213, 0.2485], ["S", "8i", 0.2446, 0.25, 0.0089]], "relaxed_in": "r²SCAN", "starting_structure": "a calculated one from the Alexandria database"}, "values": {"host_band_gap_eV": 1.72, "stable_charges": [1, 0], "further_charges_may_be_stable": true, "transition_levels": [{"charges": "+1/0", "above_valence_band_eV": 1.7, "below_conduction_band_eV": 0.02, "kind": "shallow donor"}]}, "ground_state": {"method": "r²SCAN", "program": "our DFT code", "energy_above_hull_meV_per_atom": 28, "magnetic_order": "none"}, "notes_on_the_results": {"notes": ["VASP then ran HSE06 on two of the defect's structures and on the perfect cell, with the atoms held. Those are the states that were stable in r²SCAN or might become so, and the hybrid hasn't tested any other charge. The valence-band top is the perfect cell's highest level, moved by r²SCAN's step from its k-point to the true top, and the gap of 1.7 eV is HSE06's by our DFT code.", "As the Fermi level rises through the gap, the defect's charge goes from +1 to 0. (+1/0) is shallow: no deeper state of its electron was found, and a hydrogen-like model with a calculated band mass of 0.23 free-electron masses binds it by roughly 0.02 eV. No negative state was found to be stable in the gap.", "Counting from the valence-band top, the study from r²SCAN's energies, in the same gap, has (+1/0) shallow, about 0.02 eV from the conduction-band bottom by a hydrogen-like model.", "At a charge of +1, it has 6 S at 2.65 Å, where Mg had 6 S at 2.63 Å.", "In HSE06 some of the charge is in a band at a charge of 0, so that state is left out.", "At a charge of −1 the extra electrons spread widely from each of the search's usual starting structures that settled in PBEsol, whose conduction band lies too low. So four distorted starting structures were relaxed again at a k-point where that band lies 0.73 eV higher. None gave a settled structure with those electrons localised in the gap. A DX centre isn't ruled out.", "These further numbers aren't settled. A state at a charge of 0 isn't counted, since some of the charge is in a band. If it is counted, then by HSE06's own states, at +1 and 0, (+1/0) lies 0.41 eV inside the conduction band. The energy of so spread an electron depends on the cell. At its one k-point, the perfect crystal's lowest empty level lies 0.68 eV above the conduction-band bottom, and the electron gains up to 0.10 eV by exchange with itself."], "on_the_method": {"known_error": "This sort of defect wasn't checked systematically, but donors' levels deeper than 0.1 eV were 0.3 eV from measured ones on average, and anion vacancies' 0.5 eV."}}, "run_times": {"this_property": ["Our DFT code, r²SCAN single point (14 atoms, 3×3×3 k-mesh): 11 s on 4 vCPUs (Intel Xeon).", "Our DFT code, HSE06 single point (14 atoms, 48 k-points): 53 s on 16 vCPUs (Intel Xeon).", "Our DFT code, r²SCAN single point with band energies (14 atoms, 4×4×4 k-mesh, bands at 4 k-points): 18 s on 4 vCPUs (Intel Xeon).", "Our DFT code, r²SCAN DFPT Γ-point phonons, permittivity and Born charges with their ground state (14 atoms, 4×4×4 k-mesh, 5×5×5 k-mesh for the density and further k-points of its own for the field's response): 68 s on 16 vCPUs (AMD EPYC).", "pydefect, finite-size charge corrections, 11 runs: 2 s each on 4 vCPUs, summing to 22 s.", "Its runs, timed or not, include those on the perfect crystal, and the semilocal search for the defect's structures."]}}